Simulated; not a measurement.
{"formula": "Sc7Au2Se2", "space_group": "Imm2", "property": "plasma frequency and Fermi velocity", "method": {"name": "r²SCAN", "program": "The DFT code and BoltzTraP2 26.3.1", "known_error": "In our tests on 28 metals, its plasma frequencies missed the measured ones by 13% in the median and were mostly too high, most of all in the magnets Fe and FeSn, at 1.7 and 2.6 times the measured."}, "notes": ["BoltzTraP2 interpolated the bands from 405 irreducible k-points. The sums over the Fermi surface are at 300 K, without spin–orbit coupling. The plasma frequency is Drude's, unscreened. All electrons are taken to have one mean free path λ, which isn't calculated. Correlations that make electrons heavier are left out.", "These are the figures of the magnetic order that is given, and can change much with that order."], "caution": "The crystal's structure or ground state is in some doubt; see the notes after the results.", "values": {"plasma_frequency_eV": 2.27, "rms_fermi_velocity_1e5_m_per_s": 2.48, "resistivity_times_mean_free_path_1e-16_ohm_m2": 26.1, "lowest_plasma_frequency_eV": 1.0, "highest_plasma_frequency_eV": 3.63, "resistivity_times_mean_free_path_along_best_axis_1e-16_ohm_m2": 10.8, "resistivity_times_mean_free_path_along_worst_axis_1e-16_ohm_m2": 98.4, "spin_polarisation_of_current_percent": 16}, "structure": {"cell": {"a": 3.766, "b": 13.989, "c": 8.887}, "sites": [["Sc", "2a", 0, 0, 0], ["Sc", "4d", 0, 0.1178, 0.4057], ["Sc", "4d", 0, 0.3187, 0.6231], ["Sc", "4d", 0, 0.3661, 0.2508], ["Au", "4d", 0, 0.2363, 0.9226], ["Se", "2a", 0, 0, 0.6568], ["Se", "2b", 0, 0.5, 0.7516]], "relaxed_in": "r²SCAN", "starting_structure": "a calculated one, made by putting other elements into a structure from the Materials Project or the Crystallography Open Database and relaxing it with the learned potential PET-OMat"}, "ground_state": {"method": "r²SCAN", "program": "dft", "energy_above_hull_meV_per_atom": 32, "magnetic_order": "ferromagnetic", "kind_of_order_is_decided_in_this_method": false}, "notes_on_the_results": {"notes": ["The plasma frequency is 3.63 eV along a, 1.11 along b and 1.00 along c, with a root mean square of 2.27.", "The resistivity times λ is 10.8 × 10⁻¹⁶ Ω m² along a, 80.1 along b and 98.4 along c, with a harmonic mean of 26.1.", "The mean plasma frequency is 1.73 eV for the majority spin and 1.47 eV for the minority spin, which add in squares. In these sums the two spins have 0.47 and 0.21 states per eV and atom, with root-mean-square velocities of 2.27 and 2.89 × 10⁵ m/s. With one relaxation time, the current's spin polarisation is 16%, in favour of the majority spin.", "The remaining notes are on the crystal's structure and ground state.", "The magnetic order is undecided, since the lowest states are too close to rank with confidence. DFT often gives a metal weak moments that the real one lacks, so this one's may not be real."]}, "run_times": {"this_property": ["r²SCAN single point with band energies, 5 runs (11 atoms, 540 k-points, spin-polarised): from 58 s (bands at 66 k-points) to 1.9 min (bands at 320 k-points) on 16 vCPUs (AMD EPYC), summing to 7.1 min.", "BoltzTraP2, band interpolation and Boltzmann transport, 3 runs (11 atoms, 14 bands): from 4 s (66 irreducible k-points) to 7 s (405 irreducible k-points) on 4 vCPUs (AMD EPYC), summing to 16 s.", "Together these used 1.9 vCPU-hours."]}}